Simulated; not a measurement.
{"formula": "MgZn3S4", "space_group": "I-42m", "property": "band gap", "method": {"name": "HSE06, without phonons or spin–orbit coupling, but for the values that name the coupling", "program": "dft", "known_error": "In our tests on 150 semiconductors to which it gave 1 to 4 eV, HSE06 missed the measured gap by 0.3 eV on average, and was up to about 1 eV too narrow in ionic ones."}, "structure": {"cell": {"a": 5.459, "c": 10.907}, "sites": [["Mg", "2a", 0, 0, 0], ["Zn", "2b", 0, 0, 0.5], ["Zn", "4d", 0, 0.5, 0.25], ["S", "8i", 0.2423, 0.2423, 0.3718]], "relaxed_in": "r²SCAN", "starting_structure": "a calculated one from the Alexandria database"}, "values": {"band_gap_eV": 3.62, "gap_type": "direct", "valence_top_at": "Γ", "conduction_bottom_at": "Γ", "least_direct_gap_eV": 3.62, "band_gap_with_spin_orbit_eV": 3.6}, "measured": ["Measured on Zn0.75Mg0.25S (alloy, P63mc): band gap 3.95 eV (film, 300 K, optical transmission)."], "ground_state": {"method": "r²SCAN", "program": "dft", "energy_above_hull_meV_per_atom": 17, "band_gap_eV": 3.0, "magnetic_order": "none"}, "notes_on_the_results": {"notes": ["The gap with spin–orbit coupling is HSE06's, less the 0.02 eV that the coupling takes from the gap in r²SCAN on this structure."]}, "run_times": {"this_property": ["HSE06 single point (8 atoms, 75 k-points): 9 s on 16 vCPUs (AMD EPYC).", "r²SCAN+SOC single point with band energies (8 atoms, 75 k-points, with a search for the band edges over many further k-points): 14 s on 16 vCPUs (AMD EPYC).", "Together these used 6.1 vCPU-minutes.", "Of these, the runs added for a study of the band edges with spin–orbit coupling (methods run: r²SCAN+SOC) used 3.7 vCPU-minutes.", "A calculation may also rest on runs that weren't added for it."]}}